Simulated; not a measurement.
{"formula": "Ca2TaNbN4", "space_group": "P2/m", "property": "electric field gradients and quadrupole couplings", "method": {"name": "r²SCAN", "program": "dft", "known_error": "In our tests on 74 crystals, 83 quadrupole couplings of various elements lay typically 10% from the measured ones, and within 25% four times in five, though small ones can be far off."}, "notes": ["The gradients are for atoms at rest. Vzz is the tensor's principal value of largest size. A coupling is the size of eQVzz/h, for the isotope's tabulated quadrupole moment Q (Stone, IAEA, INDC(NDS)-0833, 2021). A site's number counts its element's sites in the structure's order.", "Spin–orbit coupling is left out, which can move the gradients at and beside Ta. In our tests it moved some heavy elements' by next to nothing, and Bi's in Bi₂Se₃ by over half."], "values": {"sites": {"Ca1": {"Vzz_1e21_V_per_m2": -2.88, "asymmetry": 0.07, "isotope": "43Ca", "quadrupole_coupling_size_MHz": 2.84, "highest_NQR_line_MHz": 0.608}, "Ca2": {"Vzz_1e21_V_per_m2": -2.73, "asymmetry": 0.1, "isotope": "43Ca", "quadrupole_coupling_size_MHz": 2.69, "highest_NQR_line_MHz": 0.576}, "Ta": {"Vzz_1e21_V_per_m2": -4.36, "asymmetry": 0.31, "isotope": "181Ta", "quadrupole_coupling_size_MHz": 334, "highest_NQR_line_MHz": 71.0}, "Nb": {"Vzz_1e21_V_per_m2": -2.68, "asymmetry": 0.1, "Vzz_axis": "at 50° to its shortest bond (to N)", "isotope": "93Nb", "quadrupole_coupling_size_MHz": 20.7, "highest_NQR_line_MHz": 3.45}, "N1": {"Vzz_1e21_V_per_m2": -0.67, "asymmetry": 0.24, "isotope": "14N", "quadrupole_coupling_size_MHz": 0.329, "highest_NQR_line_MHz": 0.267}, "N2": {"Vzz_1e21_V_per_m2": -0.58, "asymmetry": 0.34, "isotope": "14N", "quadrupole_coupling_size_MHz": 0.286, "highest_NQR_line_MHz": 0.239}}}, "structure": {"cell": {"a": 5.494, "b": 3.167, "c": 5.84, "beta": 108.27}, "sites": [["Ca", "1a", 0, 0, 0], ["Ca", "1e", 0.5, 0.5, 0], ["Ta", "1f", 0, 0.5, 0.5], ["Nb", "1g", 0.5, 0, 0.5], ["N", "2m", 0.2332, 0, 0.7127], ["N", "2n", 0.2578, 0.5, 0.2859]], "relaxed_in": "r²SCAN", "starting_structure": "a calculated one from the Alexandria database"}, "ground_state": {"method": "r²SCAN", "program": "dft", "energy_above_hull_meV_per_atom": 36, "magnetic_order": "none"}, "notes_on_the_results": {"notes": ["By Löwdin's projections, Nb's d orbitals hold 3.63 electrons, and dxy + dx²−y² − (dxz + dyz)/2 − dz² is −0.15, with z along the axis of Vzz. These counts move charge from anions to cations, so they compare only between sites with like neighbours, and to about 0.03 electron. A positive imbalance makes Vzz more positive, but uneven p orbitals, which aren't counted, often outweigh it.", "At Ca1, Ca2, Ta, N1 and N2, a coarser mesh of k-points may change the gradient by up to a quarter, or by 0.04 × 10²¹ V/m² where it is small."]}, "run_times": {"this_property": ["r²SCAN single point with electric field gradients, 2 runs (8 atoms): 13 s (1,936 k-points) and 30 s (4,056 k-points) on 16 vCPUs (AMD EPYC).", "r²SCAN single point (8 atoms, 896 k-points): 11 s on 16 vCPUs (AMD EPYC).", "Together these used 14 vCPU-minutes."]}}